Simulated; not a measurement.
{"formula": "Ca7NbSi2N9", "space_group": "P2_1/m", "property": "band gap under pressure", "method": {"name": "r²SCAN, from cells of slightly less and more volume with the shape and atoms relaxed, at 0 K", "program": "dft", "known_error": "In our tests of r²SCAN on nine mostly stiff crystals without moments, the gap's dE/d ln V was on average 1.0 eV from the measured one and its dE/dP 7 meV per GPa, though a soft crystal's error per GPa can be many times that."}, "notes": ["The remaining notes are on the crystal's structure and ground state.", "The gap in r²SCAN is typically 20 to 30% too narrow, by our tests."], "caution": "Some of these results are doubtful; see the notes after them.", "structure": {"cell": {"a": 6.022, "b": 9.885, "c": 8.964, "beta": 92}, "sites": [["Ca", "2e", 0.0902, 0.25, 0.1987], ["Ca", "4f", 0.0691, 0.5781, 0.1691], ["Ca", "4f", 0.2488, 0.078, 0.5049], ["Ca", "4f", 0.4321, 0.5558, 0.8336], ["Nb", "2e", 0.7204, 0.25, 0.438], ["Si", "2e", 0.324, 0.25, 0.938], ["Si", "2e", 0.5411, 0.25, 0.7223], ["N", "2e", 0.2467, 0.25, 0.7412], ["N", "2e", 0.4431, 0.25, 0.3332], ["N", "2e", 0.62, 0.25, 0.9158], ["N", "4f", 0.1155, 0.5986, 0.6575], ["N", "4f", 0.2327, 0.1007, 0.0181], ["N", "4f", 0.3664, 0.6098, 0.3695]], "relaxed_in": "r²SCAN", "starting_structure": "a calculated one from the Materials Project"}, "values": {"gap_slope_with_pressure_meV_per_GPa": -1.7, "gap_slope_with_log_volume_eV": 0.18, "least_direct_gap_slope_with_log_volume_eV": 0.18, "hydrostatic_bulk_modulus_GPa": 107}, "ground_state": {"method": "r²SCAN", "program": "dft", "energy_above_hull_meV_per_atom": 0, "band_gap_eV": 2.41, "magnetic_order": "none"}, "notes_on_the_results": {"notes": ["With 2% less and more volume (steps of 0.02 in ln V), and the shape and atoms relaxed, the pressure changes by +2.23 and −2.05 GPa, which is a bulk modulus of 107 GPa. Each 1% of volume changes a by 0.33%, b by 0.33% and c by 0.34%, and the angles too.", "The r²SCAN gap changes by −4 meV when squeezed and by +3 meV when stretched, so dE/d ln V is 0.18 eV and dE/dP is −1.7 meV per GPa.", "The gap stays direct, so the least direct gap has nearly the same slope.", "A slope of under 1 eV in the volume is within the method's error, so even its sign is unsure."]}, "run_times": {"this_property": ["r²SCAN relaxation in a fixed cell, 7 runs (38 atoms, 72 k-points): from 32 s (1 step) to 61 s (6 steps) on 16 vCPUs (AMD EPYC), summing to 5.5 min.", "r²SCAN single point with band energies, 3 runs (38 atoms, bands at 72 k-points): from 25 s (20 k-points) to 31 s (24 k-points) on 16 vCPUs (AMD EPYC), summing to 85 s.", "Together these used 1.8 vCPU-hours."]}}